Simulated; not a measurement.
{"formula": "LiC5H3O4N2·H2O", "space_group": "P1", "property": "Raman spectrum", "method": {"name": "harmonic modes at Γ, from force constants by displacements in r²SCAN+rVV10, and Born charges and Raman tensors by perturbation theory in r²SCAN, with Placzek's formula for a powder's areas at 532 nm and 300 K, off resonance", "program": "The DFT code, with our own scripts for the modes, their symmetries and their areas", "known_error": "In our tests on 40 insulators, half of 110 measured Raman lines were met within 1.4%, and nine in ten within 7%; the line of largest area was the one that is measured strongest in 8 of 10 crystals (whose spectra we took from memory), and no efficiency was set against a measured one."}, "notes": ["Strongest means of largest area. Widths aren't calculated, and a narrow line may stand taller.", "Only a few kinds of bond are examined in naming a mode's motion, so it may also stretch others.", "Stability away from Γ wasn't calculated.", "The remaining notes are on the crystal's structure and ground state.", "The gap in r²SCAN+rVV10 is typically 20 to 30% too narrow, by our tests."], "structure": {"cell": {"a": 4.912, "b": 5.221, "c": 6.661, "alpha": 88.79, "beta": 78.18, "gamma": 78.93}, "sites": [["Li", "1a", 0.0007, 0.0003, 0.0029], ["C", "1a", 0.3885, 0.2966, 0.741], ["C", "1a", 0.6463, 0.2141, 0.387], ["C", "1a", 0.7614, 0.5241, 0.6031], ["C", "1a", 0.8115, 0.4026, 0.4173], ["C", "1a", 0.9214, 0.7272, 0.6542], ["O", "1a", 0.1267, 0.7713, 0.5199], ["O", "1a", 0.1964, 0.2592, 0.8818], ["O", "1a", 0.3054, 0.7877, 0.1178], ["O", "1a", 0.6753, 0.0913, 0.2235], ["O", "1a", 0.8339, 0.8317, 0.8277], ["N", "1a", 0.4446, 0.1701, 0.5542], ["N", "1a", 0.5569, 0.4699, 0.7596], ["H", "1a", 0.232, 0.7457, 0.2608], ["H", "1a", 0.3216, 0.0331, 0.5415], ["H", "1a", 0.4466, 0.8915, 0.1306], ["H", "1a", 0.5104, 0.5739, 0.8962], ["H", "1a", 0.9727, 0.4434, 0.2906]], "relaxed_in": "r²SCAN+rVV10", "starting_structure": "a measured one from the Crystallography Open Database"}, "values": {"lines_allowed_by_symmetry": 51, "strongest_line_cm-1": 93, "strongest_line_percent_of_area": 19, "strongest_line_efficiency_1e-9_per_cm_per_sr": 140, "total_efficiency_1e-9_per_cm_per_sr": 760, "lines": [{"frequency_cm-1": 93, "symmetry": "A", "area_percent_of_strongest": 100, "kinetic_energy_and_motion": "O 70%, C 21%; turns C₅H₃O₄N₂ groups"}, {"frequency_cm-1": 110, "symmetry": "A", "area_percent_of_strongest": 23, "kinetic_energy_and_motion": "O 74%"}, {"frequency_cm-1": 128, "symmetry": "A", "area_percent_of_strongest": 33, "kinetic_energy_and_motion": "O 74%, C 19%; turns C₅H₃O₄N₂ groups"}, {"frequency_cm-1": 144, "symmetry": "A", "area_percent_of_strongest": 12, "kinetic_energy_and_motion": "O 88%"}, {"frequency_cm-1": 162, "symmetry": "A", "area_percent_of_strongest": 4, "kinetic_energy_and_motion": "O 59%, C 24%"}, {"frequency_cm-1": 195, "symmetry": "A", "area_percent_of_strongest": 9, "kinetic_energy_and_motion": "O 63%, C 20%; bends C₅H₃O₄N₂ groups"}, {"frequency_cm-1": 215, "symmetry": "A", "area_percent_of_strongest": 5, "kinetic_energy_and_motion": "O 67%, N 15%"}, {"frequency_cm-1": 223, "symmetry": "A", "area_percent_of_strongest": 4, "kinetic_energy_and_motion": "N 41%, C 26%, O 22%; bends C₅H₃O₄N₂ groups"}, {"frequency_cm-1": 240, "symmetry": "A", "area_percent_of_strongest": 4, "kinetic_energy_and_motion": "O 41%, N 40%; bends C₅H₃O₄N₂ groups"}, {"frequency_cm-1": 263, "symmetry": "A", "area_percent_of_strongest": 3, "kinetic_energy_and_motion": "O 60%, N 21%; bends C₅H₃O₄N₂ groups"}, {"frequency_cm-1": 281, "symmetry": "A", "area_percent_of_strongest": 2, "kinetic_energy_and_motion": "O 82%; shifts H₂O groups"}, {"frequency_cm-1": 364, "symmetry": "A", "area_percent_of_strongest": 7, "kinetic_energy_and_motion": "O 66%, Li 18%; bends C₅H₃O₄N₂ groups"}, {"frequency_cm-1": 394, "symmetry": "A", "area_percent_of_strongest": 3, "kinetic_energy_and_motion": "Li 46%, O 28%"}, {"frequency_cm-1": 424, "symmetry": "A", "area_percent_of_strongest": 2, "kinetic_energy_and_motion": "Li 44%, O 35%"}, {"frequency_cm-1": 458, "symmetry": "A", "area_percent_of_strongest": 2, "kinetic_energy_and_motion": "O 45%, Li 32%; bends C₅H₃O₄N₂ groups"}, {"frequency_cm-1": 466, "symmetry": "A", "area_percent_of_strongest": 5, "kinetic_energy_and_motion": "Li 51%, O 25%"}, {"frequency_cm-1": 528, "symmetry": "A", "area_percent_of_strongest": 3, "kinetic_energy_and_motion": "C 76%; bends C₅H₃O₄N₂ groups"}, {"frequency_cm-1": 547, "symmetry": "A", "area_percent_of_strongest": 2, "kinetic_energy_and_motion": "Li 45%, O 35%"}, {"frequency_cm-1": 573, "symmetry": "A", "area_percent_of_strongest": 6, "kinetic_energy_and_motion": "C 31%, O 28%, N 17%; bends C₅H₃O₄N₂ groups"}, {"frequency_cm-1": 579, "symmetry": "A", "area_percent_of_strongest": 3, "kinetic_energy_and_motion": "H 64%; turns H₂O groups"}, {"frequency_cm-1": 624, "symmetry": "A", "area_percent_of_strongest": 8, "kinetic_energy_and_motion": "O 37%, C 29%, H 18%; bends C₅H₃O₄N₂ groups"}, {"frequency_cm-1": 663, "symmetry": "A", "area_percent_of_strongest": 2, "kinetic_energy_and_motion": "O 38%, C 37%; bends C₅H₃O₄N₂ groups"}, {"frequency_cm-1": 703, "symmetry": "A", "area_percent_of_strongest": "<1", "kinetic_energy_and_motion": "H 70%, C 24%"}, {"frequency_cm-1": 744, "symmetry": "A", "area_percent_of_strongest": "<1", "kinetic_energy_and_motion": "C 49%, H 42%; bends C₅H₃O₄N₂ groups"}, {"frequency_cm-1": 757, "symmetry": "A", "area_percent_of_strongest": "<1", "kinetic_energy_and_motion": "C 62%, H 20%; bends C₅H₃O₄N₂ groups"}, {"frequency_cm-1": 786, "symmetry": "A", "area_percent_of_strongest": 3, "kinetic_energy_and_motion": "H 76%; turns H₂O groups"}, {"frequency_cm-1": 790, "symmetry": "A", "area_percent_of_strongest": 8, "kinetic_energy_and_motion": "O 58%, C 36%; bends C₅H₃O₄N₂ groups"}, {"frequency_cm-1": 810, "symmetry": "A", "area_percent_of_strongest": 1, "kinetic_energy_and_motion": "C 67%, H 24%; bends C₅H₃O₄N₂ groups"}, {"frequency_cm-1": 864, "symmetry": "A", "area_percent_of_strongest": 2, "kinetic_energy_and_motion": "C 52%, H 44%; bends C₅H₃O₄N₂ groups"}, {"frequency_cm-1": 895, "symmetry": "A", "area_percent_of_strongest": 2, "kinetic_energy_and_motion": "H 88%; bends C₅H₃O₄N₂ groups"}, {"frequency_cm-1": 923, "symmetry": "A", "area_percent_of_strongest": "<1", "kinetic_energy_and_motion": "H 89%; bends C₅H₃O₄N₂ groups"}, {"frequency_cm-1": 952, "symmetry": "A", "area_percent_of_strongest": 11, "kinetic_energy_and_motion": "C 38%, N 36%"}, {"frequency_cm-1": 1030, "symmetry": "A", "area_percent_of_strongest": 7, "kinetic_energy_and_motion": "N 40%, C 36%"}, {"frequency_cm-1": 1069, "symmetry": "A", "area_percent_of_strongest": 1, "kinetic_energy_and_motion": "N 43%, H 27%, C 18%"}, {"frequency_cm-1": 1143, "symmetry": "A", "area_percent_of_strongest": 9, "kinetic_energy_and_motion": "H 49%, C 30%"}, {"frequency_cm-1": 1257, "symmetry": "A", "area_percent_of_strongest": 13, "kinetic_energy_and_motion": "C 57%, N 26%, H 16%; stretches C–N antisymmetrically"}, {"frequency_cm-1": 1334, "symmetry": "A", "area_percent_of_strongest": 1, "kinetic_energy_and_motion": "H 51%, C 35%; bends C₅H₃O₄N₂ groups"}, {"frequency_cm-1": 1393, "symmetry": "A", "area_percent_of_strongest": 39, "kinetic_energy_and_motion": "C 53%, O 38%; stretches C–O symmetrically"}, {"frequency_cm-1": 1440, "symmetry": "A", "area_percent_of_strongest": 4, "kinetic_energy_and_motion": "C 58%, H 20%"}, {"frequency_cm-1": 1469, "symmetry": "A", "area_percent_of_strongest": 7, "kinetic_energy_and_motion": "H 53%, C 23%; bends C₅H₃O₄N₂ groups"}, {"frequency_cm-1": 1533, "symmetry": "A", "area_percent_of_strongest": 5, "kinetic_energy_and_motion": "C 42%, N 30%, H 18%"}, {"frequency_cm-1": 1632, "symmetry": "A", "area_percent_of_strongest": 10, "kinetic_energy_and_motion": "C 79%; stretches C–C"}, {"frequency_cm-1": 1636, "symmetry": "A", "area_percent_of_strongest": 6, "kinetic_energy_and_motion": "C 48%, H 32%, O 18%; stretches C–O antisymmetrically"}, {"frequency_cm-1": 1668, "symmetry": "A", "area_percent_of_strongest": 21, "kinetic_energy_and_motion": "C 66%, O 15%; stretches C–O antisymmetrically"}, {"frequency_cm-1": 1703, "symmetry": "A", "area_percent_of_strongest": 23, "kinetic_energy_and_motion": "H 60%, C 28%; bends H₂O groups"}, {"frequency_cm-1": 1741, "symmetry": "A", "area_percent_of_strongest": 5, "kinetic_energy_and_motion": "C 59%, O 22%; stretches C–O"}, {"frequency_cm-1": 3119, "symmetry": "A", "area_percent_of_strongest": 35, "kinetic_energy_and_motion": "H 92%; stretches N–H"}, {"frequency_cm-1": 3219, "symmetry": "A", "area_percent_of_strongest": 9, "kinetic_energy_and_motion": "H 92%; stretches C–H"}, {"frequency_cm-1": 3222, "symmetry": "A", "area_percent_of_strongest": 35, "kinetic_energy_and_motion": "H 92%; stretches N–H"}, {"frequency_cm-1": 3393, "symmetry": "A", "area_percent_of_strongest": 16, "kinetic_energy_and_motion": "H 94%; stretches O–H"}, {"frequency_cm-1": 3557, "symmetry": "A", "area_percent_of_strongest": 15, "kinetic_energy_and_motion": "H 94%; stretches O–H"}], "optical_modes_by_where_symmetry_allows_them": {"Raman and infrared": "51A"}, "mean_electronic_permittivity": 2.69}, "ground_state": {"method": "r²SCAN+rVV10", "program": "dft", "energy_above_hull_meV_per_atom": 84, "magnetic_order": "none"}, "notes_on_the_results": {"notes": ["For the three strongest lines, the sites with at least 15% of the kinetic energy are: O4 (25%), O5 (17%) and O2 (16%) in the A line at 93 cm⁻¹; C5 (48%), O1 (21%) and O5 (16%) in the A line at 1393 cm⁻¹; H4 (68%) and H5 (19%) in the A line at 3222 cm⁻¹. An element's sites are numbered in the structure's order.", "Polar modes are given at their transverse frequencies, with only the Raman area that is scattered within about 15 cm⁻¹ of those. Their longitudinal and oblique waves scatter at other frequencies, up to 3571 cm⁻¹, and are left out of the lines, the total and the shares."]}, "run_times": {"this_property": ["r²SCAN+rVV10 finite-difference Γ-point phonons with their ground state (18 atoms, 60 k-points): 1.8 min on 16 vCPUs (AMD EPYC).", "r²SCAN DFPT permittivity and Born charges with their ground state (18 atoms, 60 k-points, further k-points of its own for the field's response): 13 s on 16 vCPUs (AMD EPYC).", "r²SCAN DFPT Raman tensors and χ⁽²⁾ with their ground state (18 atoms, 36 k-points, 48-point k-mesh for the density and further k-points of its own for the field's response): 57 s on 16 vCPUs (Intel Xeon).", "Together these used 48 vCPU-minutes."]}}